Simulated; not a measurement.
{"material": "amorphous Y₀.₇Ti₀.₃O₁.₆₅ on GaN", "family": "amorphous insulators on GaN and silicon carbide", "design": {"channel": "GaN", "host": "Y", "guest": "Ti", "share": 0.3, "nitrogen": 0}, "what": "one periodic stack of amorphous Y₀.₇Ti₀.₃O₁.₆₅ and GaN(0001), with two interfaces", "formula": "Ga120Ti12Y28H18N120O75", "method": "Quenched from the melt with the learned potential PET-MAD, and partly relaxed in r²SCAN with the channel's inner planes held. The barriers use this stack's line-up, HSE06 edges for the channel, and dielectric-dependent PBE0 edges for the vibrating glass. The channel is two mirrored halves, whose backs are capped with hydrogen and face each other across a gap.", "check_against_measurements": {"summary": "Barriers for holes were compared with 18 photoemission values from three groups, mostly of simple oxides on GaN. A change of insulator within one group's values was 0.63 eV off, against 1.03 eV for predicting no change, but among the metal oxides alone it was hardly better than predicting no change. Barriers for electrons failed the same check (1.6 eV off, no better than no change), and oxynitrides, the interface's own dipole and the other properties are unchecked.", "properties": {"barrier for holes": {"bar": "missed, with an error in a change of 0.63 eV, where 0.5 was allowed and predicting no change gives 1.03", "least_change_taken_as_resolved": "0.65 eV"}}, "failed": {"barrier for electrons": "an error in a change of 1.63 eV, against a bar of 0.50 and 1.60 for predicting no change"}}, "known_limit": "Against 12 measured cases on GaN and SiC, ten of this method's conduction edges were within about 0.8 eV, as often high as low. MgO's was about 3 eV too low, and that of an oxide of Al and Ti 1.5 eV too high. So a change in the barrier for electrons between insulators was no better than predicting none.", "caveats": ["By our own rule, a cell is partly crystallised if its cations' strongest Bragg peak is over half a perfect crystal's. Glassy ones have 0.15 to 0.4 of it, and some lie between.", "The hybrid's gaps of these glasses can miss those of real films by about 2 eV either way. Silica's is 9.9 eV against a measured 8.9 (Afanas'ev and Stesmans, 2000), and MgO's barriers on GaN are 2.3 eV for holes and 0.1 for electrons, against a measured 1.2 and 2.8 (Supardan and colleagues, 2019)."], "quench_ps": 13.8, "partly_crystallised": false, "strongest_bragg_peak_of_the_cations": 0.428, "barriers_ev": {"electrons": 1.428, "holes": 0.943}, "r2scan_gap_at_one_k_point_ev": 2.408, "largest_force_left_ev_angstrom": 0.042, "structure_from_learned_potential": {"lattice_angstrom": [[9.567, 5.524, 0.0], [-9.567, 5.524, 0.0], [0.0, 0.0, 45.664]], "sites_fractional": [["Ga", 0.0009, 0.501, 0.6145], ["Ga", 0.1687, 0.8342, 0.6133], ["Ga", 0.0012, 0.9979, 0.6125], ["Ga", 0.1673, 0.3351, 0.6075], ["Ga", 0.3387, 0.6693, 0.6169], ["Ga", 0.3393, 0.1699, 0.6139], ["Ga", 0.5063, 0.4988, 0.6175], ["Ga", 0.6692, 0.8401, 0.6166], ["Ga", 0.4977, 0.9966, 0.6133], ["Ga", 0.6732, 0.3316, 0.6163], ["Ga", 0.8343, 0.6684, 0.6143], ["Ga", 0.8372, 0.1642, 0.6128], ["N", 0.1702, 0.6672, 0.6008], ["N", 0.3332, 0.002, 0.5994], ["N", 0.1704, 0.1684, 0.6006], ["N", 0.3389, 0.5004, 0.6017], ["N", 0.5019, 0.8325, 0.6003], ["N", 0.5067, 0.3346, 0.6011], ["N", 0.6665, 0.6697, 0.6017], ["N", 0.8355, 0.998, 0.5992], ["N", 0.6683, 0.1634, 0.6007], ["N", 0.8343, 0.5012, 0.6008], ["N", 0.002, 0.8323, 0.5993], ["N", 0.0014, 0.3353, 0.5989], ["Ga", 0.1676, 0.6667, 0.5581], ["Ga", 0.3333, 0.0, 0.5571], ["Ga", 0.1674, 0.1655, 0.5568], ["Ga", 0.3367, 0.5026, 0.5577], ["Ga", 0.5006, 0.833, 0.558], ["Ga", 0.5017, 0.3343, 0.5582], ["Ga", 0.6666, 0.6676, 0.5587], ["Ga", 0.8324, 0.9987, 0.5572], ["Ga", 0.6664, 0.1664, 0.5578], ["Ga", 0.833, 0.5002, 0.558], ["Ga", 1.0, 0.8323, 0.5571], ["Ga", 0.9988, 0.3338, 0.5563], ["N", 0.0, 0.5, 0.5435], ["N", 0.1667, 0.8333, 0.5435], ["N", 0.0, 0.0, 0.5435], ["N", 0.1667, 0.3333, 0.5435], ["N", 0.3333, 0.6667, 0.5435], ["N", 0.3333, 0.1667, 0.5435], ["N", 0.5, 0.5, 0.5435], ["N", 0.6667, 0.8333, 0.5435], ["N", 0.5, 0.0, 0.5435], ["N", 0.6667, 0.3333, 0.5435], ["N", 0.8333, 0.6667, 0.5435], ["N", 0.8333, 0.1667, 0.5435], ["Ga", 0.0, 0.5, 0.5007], ["Ga", 0.1667, 0.8333, 0.5007], ["Ga", 0.0, 0.0, 0.5007], ["Ga", 0.1667, 0.3333, 0.5007], ["Ga", 0.3333, 0.6667, 0.5007], ["Ga", 0.3333, 0.1667, 0.5007], ["Ga", 0.5, 0.5, 0.5007], ["Ga", 0.6667, 0.8333, 0.5007], ["Ga", 0.5, 0.0, 0.5007], ["Ga", 0.6667, 0.3333, 0.5007], ["Ga", 0.8333, 0.6667, 0.5007], ["Ga", 0.8333, 0.1667, 0.5007], ["N", 0.1667, 0.6667, 0.4867], ["N", 0.3333, 1.0, 0.4867], ["N", 0.1667, 0.1667, 0.4867], ["N", 0.3333, 0.5, 0.4867], ["N", 0.5, 0.8333, 0.4867], ["N", 0.5, 0.3333, 0.4867], ["N", 0.6667, 0.6667, 0.4867], ["N", 0.8333, 1.0, 0.4867], ["N", 0.6667, 0.1667, 0.4867], ["N", 0.8333, 0.5, 0.4867], ["N", 0.0, 0.8333, 0.4867], ["N", 1.0, 0.3333, 0.4867], ["Ga", 0.1667, 0.6667, 0.4438], ["Ga", 0.3333, 1.0, 0.4438], ["Ga", 0.1667, 0.1667, 0.4438], ["Ga", 0.3333, 0.5, 0.4438], ["Ga", 0.5, 0.8333, 0.4438], ["Ga", 0.5, 0.3333, 0.4438], ["Ga", 0.6667, 0.6667, 0.4438], ["Ga", 0.8333, 1.0, 0.4438], ["Ga", 0.6667, 0.1667, 0.4438], ["Ga", 0.8333, 0.5, 0.4438], ["Ga", 0.0, 0.8333, 0.4438], ["Ga", 1.0, 0.3333, 0.4438], ["N", 0.0, 0.5, 0.4298], ["N", 0.1667, 0.8333, 0.4298], ["N", 0.0, 0.0, 0.4298], ["N", 0.1667, 0.3333, 0.4298], ["N", 0.3333, 0.6667, 0.4298], ["N", 0.3333, 0.1667, 0.4298], ["N", 0.5, 0.5, 0.4298], ["N", 0.6667, 0.8333, 0.4298], ["N", 0.5, 0.0, 0.4298], ["N", 0.6667, 0.3333, 0.4298], ["N", 0.8333, 0.6667, 0.4298], ["N", 0.8333, 0.1667, 0.4298], ["Ga", 0.0, 0.5, 0.3869], ["Ga", 0.1667, 0.8333, 0.3869], ["Ga", 0.0, 0.0, 0.3869], ["Ga", 0.1667, 0.3333, 0.3869], ["Ga", 0.3333, 0.6667, 0.3869], ["Ga", 0.3333, 0.1667, 0.3869], ["Ga", 0.5, 0.5, 0.3869], ["Ga", 0.6667, 0.8333, 0.3869], ["Ga", 0.5, 0.0, 0.3869], ["Ga", 0.6667, 0.3333, 0.3869], ["Ga", 0.8333, 0.6667, 0.3869], ["Ga", 0.8333, 0.1667, 0.3869], ["N", 0.1667, 0.6667, 0.3729], ["N", 0.3333, 1.0, 0.3729], ["N", 0.1667, 0.1667, 0.3729], ["N", 0.3333, 0.5, 0.3729], ["N", 0.5, 0.8333, 0.3729], ["N", 0.5, 0.3333, 0.3729], ["N", 0.6667, 0.6667, 0.3729], ["N", 0.8333, 1.0, 0.3729], ["N", 0.6667, 0.1667, 0.3729], ["N", 0.8333, 0.5, 0.3729], ["N", 0.0, 0.8333, 0.3729], ["N", 1.0, 0.3333, 0.3729], ["H", 0.3333, 1.0, 0.3506], ["H", 0.1667, 0.1667, 0.3506], ["H", 0.3333, 0.5, 0.3506], ["H", 0.5, 0.8333, 0.3506], ["H", 0.6667, 0.6667, 0.3506], ["H", 0.6667, 0.1667, 0.3506], ["H", 0.8333, 0.5, 0.3506], ["H", 0.0, 0.8333, 0.3506], ["H", 1.0, 0.3333, 0.3506], ["Ga", 0.9952, 0.4989, 0.9986], ["Ga", 0.1582, 0.8322, 0.9982], ["Ga", 0.9924, 0.0072, 0.998], ["Ga", 0.1679, 0.3345, 0.001], ["Ga", 0.3262, 0.6665, 0.0001], ["Ga", 0.3302, 0.1671, 0.0002], ["Ga", 0.4946, 0.5012, 0.9986], ["Ga", 0.6612, 0.8355, 0.9988], ["Ga", 0.4941, 0.0017, 0.0088], ["Ga", 0.665, 0.3394, 0.9987], ["Ga", 0.8271, 0.6712, 0.0004], ["Ga", 0.8218, 0.1624, 0.0008], ["N", 0.1602, 0.6669, 0.0132], ["N", 0.3249, 0.997, 0.0147], ["N", 0.1642, 0.167, 0.0143], ["N", 0.3314, 0.5039, 0.0145], ["N", 0.4934, 0.8332, 0.0142], ["N", 0.4967, 0.3358, 0.0135], ["N", 0.6581, 0.6681, 0.0139], ["N", 0.8254, 0.999, 0.0144], ["N", 0.6598, 0.1707, 0.015], ["N", 0.8318, 0.5036, 0.0137], ["N", 0.9964, 0.8396, 0.013], ["N", 0.9949, 0.331, 0.013], ["Ga", 0.1655, 0.6667, 0.0563], ["Ga", 0.3298, 0.9994, 0.0578], ["Ga", 0.1658, 0.1663, 0.0567], ["Ga", 0.3338, 0.5003, 0.0569], ["Ga", 0.4997, 0.8312, 0.0576], ["Ga", 0.5, 0.3342, 0.0563], ["Ga", 0.6653, 0.6664, 0.0564], ["Ga", 0.833, 0.9995, 0.0567], ["Ga", 0.668, 0.1695, 0.058], ["Ga", 0.8336, 0.5007, 0.0564], ["Ga", 0.9995, 0.8346, 0.056], ["Ga", 0.9999, 0.3336, 0.0563], ["N", 0.0, 0.5, 0.0709], ["N", 0.1667, 0.8333, 0.0709], ["N", 0.0, 0.0, 0.0709], ["N", 0.1667, 0.3333, 0.0709], ["N", 0.3333, 0.6667, 0.0709], ["N", 0.3333, 0.1667, 0.0709], ["N", 0.5, 0.5, 0.0709], ["N", 0.6667, 0.8333, 0.0709], ["N", 0.5, 0.0, 0.0709], ["N", 0.6667, 0.3333, 0.0709], ["N", 0.8333, 0.6667, 0.0709], ["N", 0.8333, 0.1667, 0.0709], ["Ga", 0.0, 0.5, 0.1138], ["Ga", 0.1667, 0.8333, 0.1138], ["Ga", 0.0, 0.0, 0.1138], ["Ga", 0.1667, 0.3333, 0.1138], ["Ga", 0.3333, 0.6667, 0.1138], ["Ga", 0.3333, 0.1667, 0.1138], ["Ga", 0.5, 0.5, 0.1138], ["Ga", 0.6667, 0.8333, 0.1138], ["Ga", 0.5, 0.0, 0.1138], ["Ga", 0.6667, 0.3333, 0.1138], ["Ga", 0.8333, 0.6667, 0.1138], ["Ga", 0.8333, 0.1667, 0.1138], ["N", 0.1667, 0.6667, 0.1278], ["N", 0.3333, 1.0, 0.1278], ["N", 0.1667, 0.1667, 0.1278], ["N", 0.3333, 0.5, 0.1278], ["N", 0.5, 0.8333, 0.1278], ["N", 0.5, 0.3333, 0.1278], ["N", 0.6667, 0.6667, 0.1278], ["N", 0.8333, 1.0, 0.1278], ["N", 0.6667, 0.1667, 0.1278], ["N", 0.8333, 0.5, 0.1278], ["N", 0.0, 0.8333, 0.1278], ["N", 1.0, 0.3333, 0.1278], ["Ga", 0.1667, 0.6667, 0.1706], ["Ga", 0.3333, 1.0, 0.1706], ["Ga", 0.1667, 0.1667, 0.1706], ["Ga", 0.3333, 0.5, 0.1706], ["Ga", 0.5, 0.8333, 0.1706], ["Ga", 0.5, 0.3333, 0.1706], ["Ga", 0.6667, 0.6667, 0.1706], ["Ga", 0.8333, 1.0, 0.1706], ["Ga", 0.6667, 0.1667, 0.1706], ["Ga", 0.8333, 0.5, 0.1706], ["Ga", 0.0, 0.8333, 0.1706], ["Ga", 1.0, 0.3333, 0.1706], ["N", 0.0, 0.5, 0.1846], ["N", 0.1667, 0.8333, 0.1846], ["N", 0.0, 0.0, 0.1846], ["N", 0.1667, 0.3333, 0.1846], ["N", 0.3333, 0.6667, 0.1846], ["N", 0.3333, 0.1667, 0.1846], ["N", 0.5, 0.5, 0.1846], ["N", 0.6667, 0.8333, 0.1846], ["N", 0.5, 0.0, 0.1846], ["N", 0.6667, 0.3333, 0.1846], ["N", 0.8333, 0.6667, 0.1846], ["N", 0.8333, 0.1667, 0.1846], ["Ga", 0.0, 0.5, 0.2275], ["Ga", 0.1667, 0.8333, 0.2275], ["Ga", 0.0, 0.0, 0.2275], ["Ga", 0.1667, 0.3333, 0.2275], ["Ga", 0.3333, 0.6667, 0.2275], ["Ga", 0.3333, 0.1667, 0.2275], ["Ga", 0.5, 0.5, 0.2275], ["Ga", 0.6667, 0.8333, 0.2275], ["Ga", 0.5, 0.0, 0.2275], ["Ga", 0.6667, 0.3333, 0.2275], ["Ga", 0.8333, 0.6667, 0.2275], ["Ga", 0.8333, 0.1667, 0.2275], ["N", 0.1667, 0.6667, 0.2415], ["N", 0.3333, 1.0, 0.2415], ["N", 0.1667, 0.1667, 0.2415], ["N", 0.3333, 0.5, 0.2415], ["N", 0.5, 0.8333, 0.2415], ["N", 0.5, 0.3333, 0.2415], ["N", 0.6667, 0.6667, 0.2415], ["N", 0.8333, 1.0, 0.2415], ["N", 0.6667, 0.1667, 0.2415], ["N", 0.8333, 0.5, 0.2415], ["N", 0.0, 0.8333, 0.2415], ["N", 1.0, 0.3333, 0.2415], ["H", 0.3333, 1.0, 0.2639], ["H", 0.1667, 0.1667, 0.2639], ["H", 0.3333, 0.5, 0.2639], ["H", 0.5, 0.8333, 0.2639], ["H", 0.6667, 0.6667, 0.2639], ["H", 0.6667, 0.1667, 0.2639], ["H", 0.8333, 0.5, 0.2639], ["H", 0.0, 0.8333, 0.2639], ["H", 1.0, 0.3333, 0.2639], ["O", 0.8837, 0.1704, 0.6512], ["O", 0.3756, 0.2797, 0.7945], ["O", 0.2868, 0.0111, 0.7585], ["O", 0.0043, 0.4869, 0.6539], ["O", 0.9885, 0.4857, 0.9577], ["O", 0.4677, 0.0908, 0.8119], ["Y", 0.5515, 0.9268, 0.6927], ["Y", 0.8441, 0.5359, 0.9339], ["O", 0.1787, 0.9936, 0.7021], ["Y", 0.6493, 0.6878, 0.6836], ["O", 0.0572, 0.1931, 0.6958], ["O", 0.195, 0.3374, 0.8542], ["Ti", 0.2094, 0.1979, 0.8716], ["O", 0.3033, 0.8314, 0.7106], ["O", 0.3356, 0.1479, 0.9607], ["O", 0.7319, 0.3385, 0.7184], ["O", 0.2104, 0.8825, 0.8363], ["Y", 0.6736, 0.7058, 0.9292], ["O", 0.2301, 0.6339, 0.767], ["Y", 0.2192, 0.7095, 0.813], ["Y", 0.5033, 0.7646, 0.8717], ["O", 0.4942, 0.6077, 0.7871], ["O", 0.6928, 0.9002, 0.8319], ["Ti", 0.3208, 0.5202, 0.938], ["Y", 0.1449, 0.0157, 0.9356], ["Y", 0.8427, 0.0378, 0.8656], ["O", 0.789, 0.1574, 0.9614], ["Y", 0.2028, 0.193, 0.7283], ["O", 0.0088, 0.993, 0.6526], ["O", 0.3198, 0.6619, 0.9589], ["Ti", 0.1847, 0.8746, 0.7303], ["O", 0.475, 0.4978, 0.9574], ["O", 0.599, 0.4769, 0.8196], ["O", 0.3419, 0.1858, 0.8492], ["O", 0.2018, 0.9308, 0.8971], ["O", 0.0279, 0.5228, 0.8234], ["O", 0.4768, 0.1029, 0.6997], ["O", 0.4342, 0.2891, 0.7296], ["O", 0.6779, 0.3156, 0.8426], ["Y", 0.1688, 0.6492, 0.6803], ["Y", 0.7218, 0.7291, 0.8129], ["Ti", 0.9178, 0.8649, 0.7656], ["O", 0.011, 0.0488, 0.7519], ["O", 0.7455, 0.8683, 0.7688], ["O", 0.6981, 0.3199, 0.6556], ["Y", 0.2238, 0.743, 0.9234], ["O", 0.3051, 0.6218, 0.8448], ["Ti", 0.5928, 0.9968, 0.8176], ["O", 0.2485, 0.4017, 0.7438], ["O", 0.1651, 0.48, 0.9127], ["O", 0.0402, 0.0371, 0.8707], ["O", 0.9767, 0.9073, 0.802], ["O", 0.048, 0.4836, 0.7153], ["Y", 0.8164, 0.0816, 0.7523], ["Y", 0.7104, 0.5228, 0.8638], ["O", 0.4272, 0.8779, 0.9046], ["O", 0.2742, 0.2297, 0.9087], ["Y", 0.478, 0.7627, 0.7583], ["Y", 0.3919, 0.4809, 0.8267], ["O", 0.1858, 0.3566, 0.9607], ["Ti", 0.5344, 0.2865, 0.8123], ["O", 0.593, 0.0297, 0.8582], ["O", 0.8086, 0.6752, 0.9609], ["O", 0.1649, 0.8452, 0.6545], ["O", 0.5713, 0.6258, 0.8539], ["O", 0.641, 0.845, 0.9592], ["O", 0.6496, 0.5053, 0.9092], ["Ti", 0.3345, 0.0164, 0.6734], ["O", 0.725, 0.1186, 0.793], ["Y", 0.5615, 0.3439, 0.6874], ["O", 0.8808, 0.7142, 0.8473], ["Y", 0.5247, 0.1502, 0.7472], ["O", 0.9179, 0.7501, 0.9058], ["O", 0.3421, 0.6683, 0.6563], ["O", 0.0924, 0.6672, 0.8824], ["Y", 0.2259, 0.0386, 0.8054], ["O", 0.6698, 0.3575, 0.9588], ["O", 0.6467, 0.3327, 0.7793], ["Ti", 0.9092, 0.0567, 0.6788], ["O", 0.5772, 0.9851, 0.7428], ["O", 0.6793, 0.8727, 0.6568], ["O", 0.9657, 0.3248, 0.7676], ["O", 0.526, 0.7363, 0.7133], ["O", 0.6669, 0.5453, 0.7152], ["Y", 0.5444, 0.4736, 0.7598], ["O", 0.5311, 0.494, 0.6571], ["Y", 0.9863, 0.2937, 0.9399], ["Y", 0.8586, 0.5656, 0.734], ["O", 0.8454, 0.6982, 0.6547], ["O", 0.4511, 0.6211, 0.91], ["O", 0.0162, 0.7157, 0.7019], ["O", 0.8825, 0.2519, 0.8491], ["O", 0.7818, 0.0853, 0.7033], ["Y", 0.4906, 0.3141, 0.9318], ["O", 0.9948, 0.0466, 0.9587], ["O", 0.8462, 0.4264, 0.8898], ["O", 0.3575, 0.1709, 0.6549], ["O", 0.7734, 0.6453, 0.77], ["O", 0.8733, 0.8746, 0.699], ["Y", 0.8624, 0.316, 0.684], ["O", 0.4501, 0.8439, 0.8021], ["O", 0.1604, 0.8382, 0.9578], ["O", 0.5699, 0.1939, 0.8994], ["O", 0.0333, 0.7799, 0.7551], ["Ti", 0.1264, 0.4601, 0.7494], ["Y", 0.8502, 0.34, 0.8073], ["Y", 0.3933, 0.0252, 0.8705], ["O", 0.4523, 0.9702, 0.6526], ["Ti", 0.7362, 0.2499, 0.8774], ["O", 0.7021, 0.8821, 0.8985], ["Y", 0.6435, 0.0017, 0.929], ["Ti", 0.9877, 0.834, 0.6764], ["O", 0.8247, 0.1693, 0.9025], ["Y", 0.0844, 0.4663, 0.8656], ["Ti", 0.0316, 0.792, 0.8748]]}, "structure_after_r2scan": {"lattice_angstrom": [[9.567, 5.524, 0.0], [-9.567, 5.524, 0.0], [0.0, 0.0, 45.664]], "sites_fractional": [["Ga", 0.0042, 0.5015, 0.6149], ["Ga", 0.1717, 0.8351, 0.6135], ["Ga", 0.0043, 0.999, 0.6125], ["Ga", 0.1697, 0.336, 0.608], ["Ga", 0.3419, 0.6703, 0.6171], ["Ga", 0.3428, 0.1718, 0.6139], ["Ga", 0.5098, 0.4997, 0.6179], ["Ga", 0.6719, 0.8404, 0.6167], ["Ga", 0.5009, 0.9972, 0.6133], ["Ga", 0.6768, 0.3323, 0.6165], ["Ga", 0.8378, 0.6694, 0.6145], ["Ga", 0.8402, 0.1648, 0.613], ["N", 0.1729, 0.6681, 0.6009], ["N", 0.3362, 0.0031, 0.5996], ["N", 0.1735, 0.1696, 0.6005], ["N", 0.3416, 0.501, 0.602], ["N", 0.5048, 0.8333, 0.6002], ["N", 0.5103, 0.3359, 0.6011], ["N", 0.67, 0.6705, 0.6019], ["N", 0.8385, 0.9988, 0.5993], ["N", 0.6714, 0.1642, 0.6007], ["N", 0.8376, 0.5022, 0.601], ["N", 0.0049, 0.8332, 0.5994], ["N", 0.0036, 0.336, 0.599], ["Ga", 0.1678, 0.6668, 0.5583], ["Ga", 0.3335, 0.0001, 0.5573], ["Ga", 0.1677, 0.1658, 0.5569], ["Ga", 0.337, 0.5027, 0.558], ["Ga", 0.501, 0.8331, 0.558], ["Ga", 0.5024, 0.3347, 0.5584], ["Ga", 0.6671, 0.6678, 0.5588], ["Ga", 0.8327, 0.9988, 0.5573], ["Ga", 0.6668, 0.1666, 0.5579], ["Ga", 0.8335, 0.5003, 0.5582], ["Ga", 0.0003, 0.8323, 0.5572], ["Ga", 0.9991, 0.334, 0.5565], ["N", 0.0, 0.5, 0.5435], ["N", 0.1667, 0.8333, 0.5435], ["N", 0.0, 0.0, 0.5435], ["N", 0.1667, 0.3333, 0.5435], ["N", 0.3333, 0.6667, 0.5435], ["N", 0.3333, 0.1667, 0.5435], ["N", 0.5, 0.5, 0.5435], ["N", 0.6667, 0.8333, 0.5435], ["N", 0.5, 0.0, 0.5435], ["N", 0.6667, 0.3333, 0.5435], ["N", 0.8333, 0.6667, 0.5435], ["N", 0.8333, 0.1667, 0.5435], ["Ga", 0.0, 0.5, 0.5007], ["Ga", 0.1667, 0.8333, 0.5007], ["Ga", 0.0, 0.0, 0.5007], ["Ga", 0.1667, 0.3333, 0.5007], ["Ga", 0.3333, 0.6667, 0.5007], ["Ga", 0.3333, 0.1667, 0.5007], ["Ga", 0.5, 0.5, 0.5007], ["Ga", 0.6667, 0.8333, 0.5007], ["Ga", 0.5, 0.0, 0.5007], ["Ga", 0.6667, 0.3333, 0.5007], ["Ga", 0.8333, 0.6667, 0.5007], ["Ga", 0.8333, 0.1667, 0.5007], ["N", 0.1667, 0.6667, 0.4867], ["N", 0.3333, 1.0, 0.4867], ["N", 0.1667, 0.1667, 0.4867], ["N", 0.3333, 0.5, 0.4867], ["N", 0.5, 0.8333, 0.4867], ["N", 0.5, 0.3333, 0.4867], ["N", 0.6667, 0.6667, 0.4867], ["N", 0.8333, 1.0, 0.4867], ["N", 0.6667, 0.1667, 0.4867], ["N", 0.8333, 0.5, 0.4867], ["N", 0.0, 0.8333, 0.4867], ["N", 1.0, 0.3333, 0.4867], ["Ga", 0.1667, 0.6667, 0.4438], ["Ga", 0.3333, 1.0, 0.4438], ["Ga", 0.1667, 0.1667, 0.4438], ["Ga", 0.3333, 0.5, 0.4438], ["Ga", 0.5, 0.8333, 0.4438], ["Ga", 0.5, 0.3333, 0.4438], ["Ga", 0.6667, 0.6667, 0.4438], ["Ga", 0.8333, 1.0, 0.4438], ["Ga", 0.6667, 0.1667, 0.4438], ["Ga", 0.8333, 0.5, 0.4438], ["Ga", 0.0, 0.8333, 0.4438], ["Ga", 1.0, 0.3333, 0.4438], ["N", 0.0, 0.5, 0.4298], ["N", 0.1667, 0.8333, 0.4298], ["N", 0.0, 0.0, 0.4298], ["N", 0.1667, 0.3333, 0.4298], ["N", 0.3333, 0.6667, 0.4298], ["N", 0.3333, 0.1667, 0.4298], ["N", 0.5, 0.5, 0.4298], ["N", 0.6667, 0.8333, 0.4298], ["N", 0.5, 0.0, 0.4298], ["N", 0.6667, 0.3333, 0.4298], ["N", 0.8333, 0.6667, 0.4298], ["N", 0.8333, 0.1667, 0.4298], ["Ga", 0.0, 0.5, 0.3869], ["Ga", 0.1667, 0.8333, 0.3869], ["Ga", 0.0, 0.0, 0.3869], ["Ga", 0.1667, 0.3333, 0.3869], ["Ga", 0.3333, 0.6667, 0.3869], ["Ga", 0.3333, 0.1667, 0.3869], ["Ga", 0.5, 0.5, 0.3869], ["Ga", 0.6667, 0.8333, 0.3869], ["Ga", 0.5, 0.0, 0.3869], ["Ga", 0.6667, 0.3333, 0.3869], ["Ga", 0.8333, 0.6667, 0.3869], ["Ga", 0.8333, 0.1667, 0.3869], ["N", 0.1667, 0.6667, 0.3729], ["N", 0.3333, 1.0, 0.3729], ["N", 0.1667, 0.1667, 0.3729], ["N", 0.3333, 0.5, 0.3729], ["N", 0.5, 0.8333, 0.3729], ["N", 0.5, 0.3333, 0.3729], ["N", 0.6667, 0.6667, 0.3729], ["N", 0.8333, 1.0, 0.3729], ["N", 0.6667, 0.1667, 0.3729], ["N", 0.8333, 0.5, 0.3729], ["N", 0.0, 0.8333, 0.3729], ["N", 1.0, 0.3333, 0.3729], ["H", 0.3333, 1.0, 0.3506], ["H", 0.1667, 0.1667, 0.3506], ["H", 0.3333, 0.5, 0.3506], ["H", 0.5, 0.8333, 0.3506], ["H", 0.6667, 0.6667, 0.3506], ["H", 0.6667, 0.1667, 0.3506], ["H", 0.8333, 0.5, 0.3506], ["H", 0.0, 0.8333, 0.3506], ["H", 1.0, 0.3333, 0.3506], ["Ga", 0.996, 0.4978, 0.9991], ["Ga", 0.1596, 0.8295, 0.9978], ["Ga", 0.9933, 0.0012, 0.9981], ["Ga", 0.1648, 0.3308, 0.0003], ["Ga", 0.3265, 0.6637, 0.9998], ["Ga", 0.3298, 0.1643, 0.0002], ["Ga", 0.4935, 0.4977, 0.9989], ["Ga", 0.6617, 0.8338, 0.9991], ["Ga", 0.4942, 0.9998, 0.0086], ["Ga", 0.6644, 0.3363, 0.9993], ["Ga", 0.8276, 0.6696, 0.0002], ["Ga", 0.8232, 0.1603, 0.0004], ["N", 0.1618, 0.6653, 0.0134], ["N", 0.325, 0.9949, 0.0147], ["N", 0.1639, 0.1651, 0.014], ["N", 0.3296, 0.5002, 0.0142], ["N", 0.493, 0.8309, 0.0142], ["N", 0.4962, 0.3332, 0.0137], ["N", 0.6581, 0.6656, 0.0138], ["N", 0.8269, 0.9971, 0.0144], ["N", 0.661, 0.1685, 0.015], ["N", 0.8318, 0.502, 0.0138], ["N", 0.9974, 0.8352, 0.0133], ["N", 0.9945, 0.3294, 0.0133], ["Ga", 0.1657, 0.6667, 0.0562], ["Ga", 0.3297, 0.9991, 0.0577], ["Ga", 0.1657, 0.1663, 0.0564], ["Ga", 0.3332, 0.4997, 0.0566], ["Ga", 0.4995, 0.8309, 0.0575], ["Ga", 0.4997, 0.3339, 0.0563], ["Ga", 0.6654, 0.6661, 0.0564], ["Ga", 0.8332, 0.9994, 0.0566], ["Ga", 0.6682, 0.1692, 0.0578], ["Ga", 0.8337, 0.5009, 0.0564], ["Ga", 0.9997, 0.834, 0.0559], ["Ga", 0.9998, 0.3333, 0.0563], ["N", 0.0, 0.5, 0.0709], ["N", 0.1667, 0.8333, 0.0709], ["N", 0.0, 0.0, 0.0709], ["N", 0.1667, 0.3333, 0.0709], ["N", 0.3333, 0.6667, 0.0709], ["N", 0.3333, 0.1667, 0.0709], ["N", 0.5, 0.5, 0.0709], ["N", 0.6667, 0.8333, 0.0709], ["N", 0.5, 0.0, 0.0709], ["N", 0.6667, 0.3333, 0.0709], ["N", 0.8333, 0.6667, 0.0709], ["N", 0.8333, 0.1667, 0.0709], ["Ga", 0.0, 0.5, 0.1138], ["Ga", 0.1667, 0.8333, 0.1138], ["Ga", 0.0, 0.0, 0.1138], ["Ga", 0.1667, 0.3333, 0.1138], ["Ga", 0.3333, 0.6667, 0.1138], ["Ga", 0.3333, 0.1667, 0.1138], ["Ga", 0.5, 0.5, 0.1138], ["Ga", 0.6667, 0.8333, 0.1138], ["Ga", 0.5, 0.0, 0.1138], ["Ga", 0.6667, 0.3333, 0.1138], ["Ga", 0.8333, 0.6667, 0.1138], ["Ga", 0.8333, 0.1667, 0.1138], ["N", 0.1667, 0.6667, 0.1278], ["N", 0.3333, 1.0, 0.1278], ["N", 0.1667, 0.1667, 0.1278], ["N", 0.3333, 0.5, 0.1278], ["N", 0.5, 0.8333, 0.1278], ["N", 0.5, 0.3333, 0.1278], ["N", 0.6667, 0.6667, 0.1278], ["N", 0.8333, 1.0, 0.1278], ["N", 0.6667, 0.1667, 0.1278], ["N", 0.8333, 0.5, 0.1278], ["N", 0.0, 0.8333, 0.1278], ["N", 1.0, 0.3333, 0.1278], ["Ga", 0.1667, 0.6667, 0.1706], ["Ga", 0.3333, 1.0, 0.1706], ["Ga", 0.1667, 0.1667, 0.1706], ["Ga", 0.3333, 0.5, 0.1706], ["Ga", 0.5, 0.8333, 0.1706], ["Ga", 0.5, 0.3333, 0.1706], ["Ga", 0.6667, 0.6667, 0.1706], ["Ga", 0.8333, 1.0, 0.1706], ["Ga", 0.6667, 0.1667, 0.1706], ["Ga", 0.8333, 0.5, 0.1706], ["Ga", 0.0, 0.8333, 0.1706], ["Ga", 1.0, 0.3333, 0.1706], ["N", 0.0, 0.5, 0.1846], ["N", 0.1667, 0.8333, 0.1846], ["N", 0.0, 0.0, 0.1846], ["N", 0.1667, 0.3333, 0.1846], ["N", 0.3333, 0.6667, 0.1846], ["N", 0.3333, 0.1667, 0.1846], ["N", 0.5, 0.5, 0.1846], ["N", 0.6667, 0.8333, 0.1846], ["N", 0.5, 0.0, 0.1846], ["N", 0.6667, 0.3333, 0.1846], ["N", 0.8333, 0.6667, 0.1846], ["N", 0.8333, 0.1667, 0.1846], ["Ga", 0.0, 0.5, 0.2275], ["Ga", 0.1667, 0.8333, 0.2275], ["Ga", 0.0, 0.0, 0.2275], ["Ga", 0.1667, 0.3333, 0.2275], ["Ga", 0.3333, 0.6667, 0.2275], ["Ga", 0.3333, 0.1667, 0.2275], ["Ga", 0.5, 0.5, 0.2275], ["Ga", 0.6667, 0.8333, 0.2275], ["Ga", 0.5, 0.0, 0.2275], ["Ga", 0.6667, 0.3333, 0.2275], ["Ga", 0.8333, 0.6667, 0.2275], ["Ga", 0.8333, 0.1667, 0.2275], ["N", 0.1667, 0.6667, 0.2415], ["N", 0.3333, 1.0, 0.2415], ["N", 0.1667, 0.1667, 0.2415], ["N", 0.3333, 0.5, 0.2415], ["N", 0.5, 0.8333, 0.2415], ["N", 0.5, 0.3333, 0.2415], ["N", 0.6667, 0.6667, 0.2415], ["N", 0.8333, 1.0, 0.2415], ["N", 0.6667, 0.1667, 0.2415], ["N", 0.8333, 0.5, 0.2415], ["N", 0.0, 0.8333, 0.2415], ["N", 1.0, 0.3333, 0.2415], ["H", 0.3333, 1.0, 0.2639], ["H", 0.1667, 0.1667, 0.2639], ["H", 0.3333, 0.5, 0.2639], ["H", 0.5, 0.8333, 0.2639], ["H", 0.6667, 0.6667, 0.2639], ["H", 0.6667, 0.1667, 0.2639], ["H", 0.8333, 0.5, 0.2639], ["H", 0.0, 0.8333, 0.2639], ["H", 1.0, 0.3333, 0.2639], ["O", 0.8913, 0.1722, 0.6512], ["O", 0.3893, 0.2773, 0.7964], ["O", 0.3042, 0.0156, 0.7583], ["O", 0.0113, 0.4877, 0.6544], ["O", 0.9911, 0.4886, 0.9585], ["O", 0.4833, 0.0887, 0.8148], ["Y", 0.5576, 0.923, 0.6925], ["Y", 0.8417, 0.5297, 0.9349], ["O", 0.1917, 0.9949, 0.7018], ["Y", 0.6616, 0.6884, 0.6838], ["O", 0.0651, 0.1935, 0.696], ["O", 0.2088, 0.3311, 0.8534], ["Ti", 0.2145, 0.1898, 0.8721], ["O", 0.313, 0.8239, 0.7127], ["O", 0.3378, 0.1418, 0.9609], ["O", 0.7378, 0.3351, 0.7189], ["O", 0.2168, 0.8738, 0.836], ["Y", 0.6588, 0.6898, 0.9307], ["O", 0.2374, 0.6239, 0.7675], ["Y", 0.2255, 0.6989, 0.8131], ["Y", 0.5081, 0.7541, 0.8713], ["O", 0.5086, 0.6037, 0.7862], ["O", 0.696, 0.8879, 0.8322], ["Ti", 0.3158, 0.5082, 0.938], ["Y", 0.1496, 0.0097, 0.9346], ["Y", 0.8431, 0.0257, 0.8664], ["O", 0.791, 0.1514, 0.9612], ["Y", 0.2152, 0.1928, 0.7274], ["O", 0.018, 0.9951, 0.6524], ["O", 0.3164, 0.6516, 0.9587], ["Ti", 0.1993, 0.877, 0.7307], ["O", 0.4705, 0.4892, 0.9579], ["O", 0.6164, 0.4763, 0.8195], ["O", 0.3388, 0.1656, 0.85], ["O", 0.2014, 0.9139, 0.8965], ["O", 0.0385, 0.5064, 0.8217], ["O", 0.4832, 0.1016, 0.6995], ["O", 0.4475, 0.2918, 0.7302], ["O", 0.6916, 0.3183, 0.8449], ["Y", 0.1749, 0.6498, 0.6807], ["Y", 0.7354, 0.7245, 0.8123], ["Ti", 0.9361, 0.8666, 0.7662], ["O", 0.0263, 0.0468, 0.7513], ["O", 0.7636, 0.8646, 0.7691], ["O", 0.7049, 0.3202, 0.6557], ["Y", 0.2207, 0.7297, 0.9222], ["O", 0.3177, 0.6115, 0.8433], ["Ti", 0.5995, 0.9877, 0.8178], ["O", 0.2486, 0.3949, 0.7427], ["O", 0.1644, 0.4749, 0.9121], ["O", 0.0427, 0.0363, 0.8746], ["O", 0.997, 0.9145, 0.8023], ["O", 0.0489, 0.4856, 0.7162], ["Y", 0.8255, 0.0743, 0.752], ["Y", 0.7281, 0.5304, 0.8654], ["O", 0.4277, 0.8656, 0.9046], ["O", 0.2821, 0.2251, 0.9089], ["Y", 0.481, 0.7547, 0.7578], ["Y", 0.4058, 0.4754, 0.826], ["O", 0.1721, 0.3446, 0.9599], ["Ti", 0.5485, 0.2847, 0.8135], ["O", 0.601, 0.0185, 0.859], ["O", 0.807, 0.672, 0.9608], ["O", 0.1735, 0.8466, 0.6546], ["O", 0.584, 0.6191, 0.8547], ["O", 0.6337, 0.8359, 0.9598], ["O", 0.6483, 0.4961, 0.9098], ["Ti", 0.3436, 0.0202, 0.6727], ["O", 0.7354, 0.1067, 0.7934], ["Y", 0.5707, 0.3461, 0.6876], ["O", 0.8965, 0.7102, 0.8441], ["Y", 0.5409, 0.1506, 0.7464], ["O", 0.9221, 0.7055, 0.901], ["O", 0.3472, 0.6711, 0.6563], ["O", 0.1169, 0.6591, 0.8767], ["Y", 0.2402, 0.0358, 0.8054], ["O", 0.6683, 0.3495, 0.9597], ["O", 0.6588, 0.3247, 0.7804], ["Ti", 0.9177, 0.0582, 0.6787], ["O", 0.5872, 0.9802, 0.7428], ["O", 0.6846, 0.8707, 0.6568], ["O", 0.9689, 0.3153, 0.767], ["O", 0.5372, 0.735, 0.7133], ["O", 0.6836, 0.5475, 0.7151], ["Y", 0.5673, 0.4736, 0.7603], ["O", 0.54, 0.4957, 0.6573], ["Y", 0.9776, 0.3004, 0.9375], ["Y", 0.8765, 0.5661, 0.7338], ["O", 0.8561, 0.6999, 0.6548], ["O", 0.4448, 0.6076, 0.9098], ["O", 0.0278, 0.7214, 0.7022], ["O", 0.8879, 0.2429, 0.8499], ["O", 0.7886, 0.0839, 0.7031], ["Y", 0.4931, 0.3028, 0.9312], ["O", 0.9941, 0.0196, 0.9588], ["O", 0.8618, 0.4097, 0.8946], ["O", 0.3662, 0.1753, 0.6548], ["O", 0.7926, 0.6419, 0.7702], ["O", 0.8837, 0.8782, 0.6989], ["Y", 0.8683, 0.3141, 0.6841], ["O", 0.4553, 0.8383, 0.8015], ["O", 0.1642, 0.8318, 0.9574], ["O", 0.5742, 0.1823, 0.9003], ["O", 0.0529, 0.7802, 0.7563], ["Ti", 0.1287, 0.4534, 0.7493], ["Y", 0.8549, 0.328, 0.8074], ["Y", 0.4009, 0.0148, 0.8706], ["O", 0.4616, 0.9722, 0.6526], ["Ti", 0.7443, 0.2435, 0.8785], ["O", 0.7017, 0.8671, 0.8993], ["Y", 0.6428, 0.9915, 0.9287], ["Ti", 0.9983, 0.8375, 0.6764], ["O", 0.8234, 0.1522, 0.9027], ["Y", 0.0966, 0.4527, 0.8639], ["Ti", 0.049, 0.777, 0.871]]}, "definitions": "The barrier for holes is the channel's valence edge less the insulator's, and that for electrons is the insulator's conduction edge less the channel's. By our own rule, the glass's valence edge passes over one filled level for every 20 anions, which in oxides usually puts it 0.2 to 0.7 eV under the highest, and with nitrogen can put it further. Its conduction edge passes over up to as many empty levels that are spread over fewer than ten atoms.", "run_times": ["r²SCAN and HSE06 on the channel's crystal (4 atoms): 11 s on 16 vCPUs (Intel Xeon).", "melt, quench and vibrations of the glass with PET-MAD, 6 runs (98 atoms): 1,587 to 1,662 s each on 4 vCPUs (AMD EPYC).", "r²SCAN relaxation of the glass in the DFT code, 6 runs (98 atoms): 84 to 285 s each on 16 vCPUs (AMD EPYC).", "levels of the glass in the DFT code, once with HSE06 and twice with dielectric-dependent PBE0, 6 runs (98 atoms): 215 to 351 s each on 16 vCPUs (AMD EPYC).", "melt and quench of the insulator on the channel with PET-MAD, 10 runs (283 atoms): 830 to 1,742 s each on 16 vCPUs (AMD EPYC, Intel Xeon).", "r²SCAN relaxation of the stack in the DFT code, 10 runs (373 atoms): 442 to 1,007 s each on 16 vCPUs (AMD EPYC, Intel Xeon)."]}